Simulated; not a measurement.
{"formula": "LuAlO3", "space_group": "I4/mcm", "property": "Bader charges", "method": {"name": "r²SCAN, with Bader's analysis of the density", "program": "our DFT code", "known_error": "In our tests on over 100 crystals, our DFT code's and VASP's mean charges of an element differed by 0.01 e in the median, and by about 0.3 e at most, in perchlorates, where our DFT code's match a calculation with all the electrons."}, "notes": ["A Bader charge is not an oxidation state: in a salt it's usually smaller, and in an alloy it also counts how the atoms share the space.", "Our own script averages the atoms' charges, and gives any maximum of the density on a bond between two like atoms of a non-metal or metalloid to those atoms.", "The remaining notes are on the crystal's structure and ground state.", "The gap in r²SCAN is typically 20 to 30% too narrow, by our tests."], "caution": "The crystal's structure or ground state is in some doubt; see the notes after the results.", "values": {"mean_charges_e": {"Lu": 2.22, "Al": 2.6, "O": -1.61}, "mean_basin_volumes_Å3": {"Lu": 11.7, "Al": 3.0, "O": 11.5}}, "structure": {"cell": {"a": 5.162, "c": 7.357}, "sites": [["Lu", "4b", 0, 0.5, 0.25], ["Al", "4c", 0, 0, 0], ["O", "4a", 0, 0, 0.25], ["O", "8h", 0.1855, 0.6855, 0]], "relaxed_in": "r²SCAN", "starting_structure": "a guess, made by putting other elements into another crystal's structure, and relaxing or resizing it with learned potentials"}, "ground_state": {"method": "r²SCAN", "program": "our DFT code", "energy_above_hull_meV_per_atom": 100, "magnetic_order": "none"}, "notes_on_the_results": {"notes": ["The remaining notes are on the crystal's structure and ground state.", "Another structure of this formula, one from the Materials Project in space group Pnma, lies 92 meV per atom below the crystal."]}, "run_times": {"this_property": ["Our DFT code, r²SCAN single point with Bader charges (10 atoms, 7×7×7 k-mesh): 8 s on 4 vCPUs (AMD EPYC)."]}}